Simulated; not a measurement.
{"material": "amorphous SiO₂/largely crystalline HfO₂ with an oxide layer of 50% Ge and 50% Li, at 3.6×10¹⁴ cations/cm²", "family": "thinner and thicker dipole layers between amorphous silica and largely crystalline hafnia", "design": {"dopant": "Li", "codopant": "Ge", "share": 50, "cations": 4}, "added_cations_1e14_per_cm2": {"Ge": 1.81, "Li": 1.81}, "method": "Learned potentials made this structure. NEP89 quenched the two films, and PET-MAD relaxed them, and then, with every mass set to 25 u, melted the middle of the stack at 5000 K, held it at 3200 K for 4.5 ps, cooled it to 1400 K in 9 ps and then to 100 K, and relaxed it. r²SCAN at 500 eV (PAW, Γ point, dipole correction) then relaxed it for up to 12 steps, towards 0.12 eV/Å. Atoms tagged 0 stayed where the potentials put them, and those tagged 2 moved as one body. The undoped stacks' and crystalline oxides' values were calculated beforehand in the DFT code, with the same PAW files. A threshold shift is the vacuum step of a blank, which is the same stack with a layer of HfO₂, less this stack's. The blank's layer has as many cations as this one. What HSE06 adds to the blank is taken from a blank with eight. No cell was tested for whether bonds still join the silica to the hafnia.", "check_against_measurements": "At this dose the method failed its check. With La, Al and Y, mean shifts from the blank were 0.165 V off, where predicting no shift gives 0.166, though the three came out in the measured order. From the stack with no layer, which wasn't the check's zero, they were 0.05 V off. The measured values were interpolated or scaled from other doses, and the other elements and quantities are unchecked at this one. No measured shift was compared for Ge. No measured shift was compared for Li.", "limits": "There is no silicon channel, gate metal or fixed charge, and the layer was put at the interface by hand. The potentials have no explicit long-range electrostatics. PET-MAD's energies favour large dipoles more than r²SCAN's do, so it probably exaggerates differences between layers. The slab's free faces can set its gap. The melt's height is fixed by an assumed volume for each oxide, which the added thickness mostly repeats.", "note": "This is one small glass. Its step scatters from glass to glass by 0.6 to 1.2 V, depending on the layer, so only the mean of many is a prediction. A state's shares are as the DFT code divides it among the atoms, and another division would give other shares.", "zero_of_the_shifts": "The blank only adds HfO₂ to HfO₂, which should shift nothing, yet its vacuum step lies 0.21 ± 0.05 V from that of the stack with no layer, for an unknown cause. So the zero of these shifts is unsure by about that much, and those from the blank were mostly more negative than the measured ones.", "threshold_shift_of_all_cells_V": {"mean": -0.476, "standard_error": 0.076, "cells": 126, "mean_from_the_stack_with_no_layer": -0.257}, "r2SCAN": {"vacuum_step_hafnia_less_silica_eV": -0.979, "slab_gap_eV": 3.728, "highest_filled_state_shares": {"O": 0.91, "Si": 0.0, "Hf": 0.07, "Ge": 0.0, "Li": 0.02}, "lowest_empty_state_shares": {"O": 0.51, "Si": 0.01, "Hf": 0.21, "Ge": 0.26, "Li": 0.01}, "threshold_shift_V": -0.392, "largest_force_left_eV_per_angstrom": 0.089, "dopants": {"Ge": {"effective_coordination_number": 4.35, "oxygen_bond_angstrom": 1.795, "share_of_its_oxygens_on_Si": 0.22, "share_of_its_oxygens_on_Hf": 0.89}, "Li": {"effective_coordination_number": 2.51, "oxygen_bond_angstrom": 1.942, "share_of_its_oxygens_on_Si": 0.2, "share_of_its_oxygens_on_Hf": 1.0}}, "Si_O_Si_bridges": 43, "oxygens_on_one_Si": 10, "O_O_bonds": 0}, "structure_from_the_learned_potentials": {"cell_angstrom": [10.5, 10.5, 27.0], "elements": "O O O O O O O O O Si O O Si Si O Si Si Si O O O O O O O Si O O O O O Si O O O O O O O O O O Si Si Si O Si O O O Si O O O Si Si O O Si Si Si O Si O Si Si O O Si O Si Si O Hf O O O O O O O Hf Hf O O O Hf Hf O Hf O O O Hf Hf O Hf O O O Hf O O O O O O Hf O O O O Hf O O Hf O Hf Hf O O O O Hf O Hf O O O O O Hf O Hf Hf O Hf Hf O Hf O Hf O O O O Ge Li Li Ge O O O", "tags": "100100010010101110101101110110001101111000110010000000101110111110110000222121121221112121122211111112121211212221111122122112111222221221222122111111111", "positions_angstrom": [[2.67, 2.566, 10.038], [7.977, 2.748, 6.702], [0.426, 9.484, 7.284], [6.15, 7.634, 12.743], [2.584, 2.646, 5.574], [4.185, 0.449, 6.036], [9.515, 9.741, 5.097], [1.57, 5.742, 9.642], [2.039, 4.202, 7.601], [7.746, 1.691, 7.897], [0.338, 9.753, 12.04], [6.371, 1.012, 7.441], [2.756, 1.128, 9.272], [0.568, 9.525, 5.658], [7.585, 4.179, 11.556], [5.332, 5.147, 9.517], [1.028, 5.351, 11.084], [9.56, 9.828, 8.072], [6.639, 10.337, 10.077], [1.297, 8.131, 5.16], [8.452, 6.126, 10.007], [4.296, 0.682, 9.406], [8.597, 4.931, 5.46], [8.741, 8.635, 12.141], [7.548, 2.186, 9.429], [2.349, 2.805, 11.62], [0.085, 3.268, 6.072], [8.866, 6.139, 12.728], [5.666, 6.436, 10.456], [8.351, 9.051, 7.316], [9.152, 0.88, 7.902], [5.559, 10.349, 6.693], [5.596, 4.205, 13.226], [0.923, 6.738, 11.851], [2.138, 6.81, 7.336], [1.952, 0.057, 10.207], [9.628, 9.436, 9.646], [6.364, 1.968, 11.798], [2.088, 4.384, 11.837], [9.245, 4.48, 8.044], [2.243, 1.184, 7.727], [7.773, 6.522, 7.411], [2.984, 7.13, 13.705], [5.079, 7.502, 11.513], [9.147, 3.828, 6.536], [1.614, 5.299, 5.278], [6.115, 3.589, 11.819], [8.038, 7.598, 5.075], [1.598, 0.23, 5.325], [6.657, 4.666, 8.671], [1.607, 3.85, 6.082], [4.051, 5.562, 8.594], [10.165, 6.702, 6.44], [6.602, 9.758, 5.554], [7.276, 1.203, 10.691], [1.216, 6.734, 6.001], [1.145, 1.776, 11.965], [4.132, 7.796, 14.752], [5.205, 9.85, 9.482], [2.69, 1.112, 6.157], [8.727, 5.288, 11.39], [3.702, 7.009, 12.244], [9.372, 9.766, 11.217], [4.696, 8.787, 10.592], [1.618, 0.226, 11.803], [8.066, 5.465, 8.592], [5.074, 3.962, 10.613], [8.662, 0.715, 11.382], [8.619, 6.443, 6.039], [5.19, 9.317, 7.925], [2.451, 5.576, 8.349], [8.099, 9.102, 5.705], [5.514, 3.949, 20.108], [4.044, 7.45, 21.495], [2.748, 2.203, 21.87], [2.673, 5.668, 14.275], [5.191, 9.199, 21.921], [3.96, 3.453, 15.828], [3.442, 2.569, 12.788], [8.043, 3.951, 19.918], [1.207, 3.982, 16.335], [6.63, 5.699, 20.399], [1.38, 2.202, 20.395], [9.898, 1.937, 14.751], [9.016, 5.45, 16.903], [1.84, 8.25, 13.856], [1.381, 9.201, 20.393], [0.406, 5.923, 16.473], [10.442, 2.199, 21.922], [3.064, 0.411, 17.773], [6.884, 5.785, 18.292], [2.749, 9.204, 21.868], [2.747, 5.705, 21.869], [4.044, 0.449, 21.498], [10.282, 7.666, 13.078], [4.162, 2.218, 18.07], [2.88, 3.925, 17.684], [4.02, 0.802, 15.926], [9.797, 7.864, 17.251], [3.963, 5.633, 17.544], [3.376, 9.88, 14.639], [2.794, 7.451, 19.911], [1.569, 9.323, 18.367], [5.189, 5.699, 21.921], [10.142, 4.536, 11.072], [7.998, 5.702, 21.874], [9.221, 2.463, 17.549], [5.521, 2.152, 16.559], [0.264, 3.952, 20.109], [7.04, 7.545, 15.556], [0.265, 7.452, 20.108], [10.442, 9.201, 21.921], [9.295, 7.451, 21.501], [1.648, 2.03, 18.125], [10.176, 6.71, 14.794], [7.847, 4.008, 17.717], [6.715, 3.704, 16.166], [8.077, 0.561, 17.74], [4.043, 3.949, 21.499], [8.044, 0.451, 19.916], [9.893, 0.012, 16.999], [8.0, 2.203, 21.876], [8.045, 7.45, 19.916], [3.801, 4.056, 14.004], [1.668, 7.644, 16.459], [6.631, 2.201, 20.401], [5.404, 9.873, 14.246], [7.216, 9.206, 18.15], [1.713, 10.362, 16.05], [2.794, 0.451, 19.912], [5.516, 0.451, 20.108], [9.296, 0.45, 21.499], [0.265, 0.451, 20.105], [1.379, 5.703, 20.395], [3.116, 7.366, 17.871], [5.19, 2.2, 21.925], [6.632, 9.201, 20.398], [0.26, 1.989, 16.385], [5.518, 7.45, 20.107], [9.294, 3.95, 21.502], [8.0, 9.203, 21.873], [7.835, 7.401, 17.534], [2.791, 3.951, 19.914], [10.441, 5.701, 21.923], [7.047, 0.853, 16.093], [2.803, 10.451, 12.852], [0.566, 9.125, 16.935], [8.188, 1.413, 14.554], [8.35, 5.941, 14.566], [5.925, 8.236, 14.387], [4.038, 9.108, 17.621], [6.782, 2.167, 18.301], [1.509, 5.714, 18.277]]}, "structure_after_r2SCAN": {"cell_angstrom": [10.5, 10.5, 27.0], "elements": "O O O O O O O O O Si O O Si Si O Si Si Si O O O O O O O Si O O O O O Si O O O O O O O O O O Si Si Si O Si O O O Si O O O Si Si O O Si Si Si O Si O Si Si O O Si O Si Si O Hf O O O O O O O Hf Hf O O O Hf Hf O Hf O O O Hf Hf O Hf O O O Hf O O O O O O Hf O O O O Hf O O Hf O Hf Hf O O O O Hf O Hf O O O O O Hf O Hf Hf O Hf Hf O Hf O Hf O O O O Ge Li Li Ge O O O", "tags": "100100010010101110101101110110001101111000110010000000101110111110110000222121121221112121122211111112121211212221111122122112111222221221222122111111111", "positions_angstrom": [[2.601, 2.543, 10.035], [7.977, 2.748, 6.702], [0.426, 9.484, 7.284], [6.017, 7.672, 12.722], [2.584, 2.646, 5.574], [4.185, 0.449, 6.036], [9.515, 9.741, 5.097], [1.589, 5.686, 9.666], [2.039, 4.202, 7.601], [7.746, 1.691, 7.897], [0.209, 9.76, 11.993], [6.371, 1.012, 7.441], [2.702, 1.107, 9.272], [0.568, 9.525, 5.658], [7.516, 4.164, 11.535], [5.32, 5.12, 9.504], [0.985, 5.323, 11.093], [9.56, 9.828, 8.072], [6.568, 10.333, 10.093], [1.297, 8.131, 5.16], [8.446, 6.115, 10.007], [4.229, 0.645, 9.434], [8.597, 4.931, 5.46], [8.582, 8.656, 12.06], [7.502, 2.186, 9.419], [2.269, 2.746, 11.612], [0.085, 3.268, 6.072], [8.808, 6.133, 12.69], [5.633, 6.37, 10.495], [8.351, 9.051, 7.316], [9.152, 0.88, 7.902], [5.559, 10.349, 6.693], [5.434, 4.261, 13.13], [0.858, 6.704, 11.852], [2.138, 6.81, 7.336], [1.821, 0.042, 10.131], [9.575, 9.427, 9.631], [6.289, 1.968, 11.802], [2.035, 4.341, 11.884], [9.245, 4.48, 8.044], [2.243, 1.184, 7.727], [7.773, 6.522, 7.411], [2.79, 7.178, 13.621], [4.982, 7.457, 11.487], [9.147, 3.828, 6.536], [1.614, 5.299, 5.278], [6.034, 3.59, 11.788], [8.038, 7.598, 5.075], [1.598, 0.23, 5.325], [6.657, 4.666, 8.671], [1.607, 3.85, 6.082], [4.051, 5.562, 8.594], [10.165, 6.702, 6.44], [6.602, 9.758, 5.554], [7.194, 1.216, 10.681], [1.216, 6.734, 6.001], [1.034, 1.752, 11.922], [3.941, 7.819, 14.677], [5.15, 9.824, 9.485], [2.69, 1.112, 6.157], [8.684, 5.248, 11.381], [3.601, 6.94, 12.207], [9.249, 9.788, 11.176], [4.613, 8.718, 10.53], [1.504, 0.202, 11.727], [8.066, 5.465, 8.592], [5.03, 3.895, 10.534], [8.59, 0.749, 11.354], [8.619, 6.443, 6.039], [5.19, 9.317, 7.925], [2.451, 5.576, 8.349], [8.099, 9.102, 5.705], [5.236, 4.105, 19.902], [3.767, 7.605, 21.29], [2.471, 2.358, 21.665], [2.37, 5.756, 14.213], [4.913, 9.355, 21.715], [3.682, 3.626, 15.62], [3.368, 2.522, 12.766], [7.766, 4.106, 19.712], [0.912, 4.117, 16.165], [6.353, 5.855, 20.193], [1.102, 2.358, 20.19], [9.593, 2.175, 14.556], [8.778, 5.582, 16.734], [1.687, 8.335, 13.722], [1.104, 9.357, 20.187], [0.16, 6.069, 16.314], [10.164, 2.355, 21.716], [2.772, 0.589, 17.575], [6.627, 5.92, 18.106], [2.472, 9.36, 21.662], [2.47, 5.861, 21.664], [3.766, 0.605, 21.292], [10.15, 7.729, 12.979], [3.877, 2.392, 17.875], [2.608, 4.077, 17.48], [3.738, 0.977, 15.737], [9.582, 7.994, 17.207], [3.694, 5.777, 17.378], [3.182, 9.942, 14.562], [2.516, 7.607, 19.705], [1.294, 9.507, 18.166], [4.911, 5.854, 21.715], [10.104, 4.495, 11.069], [7.721, 5.858, 21.669], [8.939, 2.578, 17.355], [5.248, 2.322, 16.358], [-0.014, 4.107, 19.903], [6.852, 7.632, 15.463], [-0.013, 7.607, 19.902], [10.165, 9.357, 21.715], [9.017, 7.606, 21.295], [1.36, 2.184, 17.93], [9.867, 7.06, 14.761], [7.582, 4.154, 17.514], [6.441, 3.873, 15.974], [7.789, 0.709, 17.522], [3.765, 4.104, 21.293], [7.767, 0.606, 19.71], [9.58, 0.124, 16.734], [7.723, 2.358, 21.67], [7.768, 7.605, 19.711], [3.575, 4.191, 13.789], [1.417, 7.802, 16.274], [6.354, 2.357, 20.195], [5.194, 9.932, 14.195], [6.937, 9.358, 17.961], [1.426, 10.521, 15.844], [2.516, 0.607, 19.706], [5.238, 0.607, 19.903], [9.019, 0.605, 21.294], [-0.012, 0.606, 19.899], [1.102, 5.858, 20.189], [2.859, 7.519, 17.67], [4.913, 2.356, 21.72], [6.354, 9.356, 20.192], [-0.022, 2.13, 16.171], [5.24, 7.606, 19.902], [9.016, 4.106, 21.296], [7.722, 9.359, 21.668], [7.628, 7.544, 17.438], [2.514, 4.107, 19.708], [10.164, 5.857, 21.717], [6.77, 1.03, 15.883], [2.732, 10.431, 12.708], [0.29, 9.266, 16.736], [7.894, 1.593, 14.367], [8.09, 6.205, 14.489], [5.71, 8.302, 14.334], [3.744, 9.271, 17.326], [6.49, 2.316, 18.095], [1.243, 5.88, 18.078]]}, "run_times": ["melt and quench of 2 cells with the learned potential PET-MAD, 64 runs (153 atoms): 1,897 to 5,195 s each on 4 vCPUs (AMD EPYC, Intel Xeon).", "r²SCAN relaxation, 127 runs (153 atoms): 91 to 842 s each on 16 vCPUs (AMD EPYC, Intel Xeon).", "HSE06 single point, 4 runs (153 atoms): 380 to 517 s each on 16 vCPUs (AMD EPYC)."]}